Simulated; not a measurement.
{"formula": "RbAg2SbS4", "space_group": "P3_221", "property": "spin–orbit splittings at the band edges", "method": {"name": "r²SCAN with spin–orbit coupling", "program": "dft", "known_error": "In our tests on 11 semiconductors with no atom heavier than tellurium, r²SCAN's split-off energies were typically 5% under the measured ones (in Carrier and Wei, arXiv:cond-mat/0403409), while its gaps are usually too narrow, and its spin splittings have had only one test against measurement (Sakano et al., arXiv:1205.3005)."}, "notes": ["The bands, and so the gap, were made self-consistent with spin–orbit coupling, with no atom moved.", "The remaining notes are on the crystal's structure and ground state.", "r²SCAN+rVV10 puts Cu's and Ag's filled d levels too high, so such a compound's gap is typically 0.6 to 1.1 eV too narrow, and can close."], "values": {"r²SCAN_gap_without_the_coupling_eV": 1.05, "r²SCAN_gap_with_the_coupling_eV": 1.05, "valence_top_at": "A", "conduction_bottom_at": "Γ", "valence_spin_splitting_meV": 0, "valence_spin_splitting_coefficient_α_eV_Å": 0.05, "conduction_spin_splitting_meV": 0, "conduction_spin_splitting_coefficient_α_eV_Å": "under 0.05"}, "structure": {"cell": {"a": 6.617, "c": 16.616}, "sites": [["Rb", "3a", 0.4462, 0, "2/3"], ["Ag", "6c", 0.0952, 0.3912, 0.5719], ["Sb", "3b", 0.2795, 0, "1/6"], ["S", "6c", 0.0189, 0.4969, 0.948], ["S", "6c", 0.0948, 0.7605, 0.5071]], "relaxed_in": "r²SCAN+rVV10", "starting_structure": "a measured one from the Crystallography Open Database"}, "ground_state": {"method": "r²SCAN+rVV10", "program": "dft", "energy_above_hull_meV_per_atom": 6, "magnetic_order": "none"}, "notes_on_the_results": {"notes": ["Without the coupling, neither edge is a threefold level that lies clear of the other bands, so no split-off energy is given.", "Spins at the valence edge: the band's two branches lie within 1 meV of each other. Near A they part by 2αk, with a linear coefficient α of 0.05 eV Å along [0 0 1] and next to nothing across it. The spins keep mostly to one axis, along [0 0 1]. Their component along it makes up 97% of their squared length, with each direction of k weighted by its splitting squared. Rashba's pattern makes up 0% of the spins' squared length, with the same weights.", "Spins at the conduction edge: the band's two branches lie within 1 meV of each other. Near Γ they have no splitting that is linear in k, or one with a coefficient under 0.05 eV Å. The fit gives about 0.022, which is too small to be resolved here."]}, "run_times": {"this_property": ["r²SCAN single point, 2 runs (24 atoms): 26 s (36 k-points) and 47 s (72 k-points) on 4 vCPUs (AMD EPYC).", "r²SCAN single point with band energies, 2 runs (24 atoms, 36 k-points): 20 s (bands at 18 k-points) and 55 s (bands at 33 k-points) on 16 vCPUs.", "r²SCAN single point with band energies, 3 runs (24 atoms, 36 k-points, bands at 6 k-points): 30 to 36 s each on 4 vCPUs (AMD EPYC), summing to 1.7 min.", "r²SCAN+SOC single point with band energies (24 atoms, 36 k-points, with a search for the band edges over many further k-points): 3.2 min on 16 vCPUs (Intel Xeon).", "Together these used 84 vCPU-minutes."]}}